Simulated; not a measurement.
{"formula": "Co3Ga3Ge", "space_group": "R-3m", "property": "relaxed structure and formation energy", "method": {"name": "r²SCAN", "program": "dft", "known_error": "On magnetic metals in our tests, it missed measured formation enthalpies by 0.08 eV per atom and volumes by 2% on average. Its competing phases and elements may have used one too. Put on one zero, their energies agreed within 0.13 meV per atom in nine of ten, but about one magnetic run in fifty ended in another state."}, "notes": ["A learned potential took the relaxation's first steps, and DFT finished it. No distortion of lower symmetry was looked for, except any that an order of spins or orbitals brings, so the crystal may be unstable against one.", "The hull is built from a list of measured and predicted phases of these elements, in the same method. Most of those were relaxed by a learned potential and then loosely by DFT, which in a few left the potential's cell as it was.", "In our tests the cohesive energies of 22 transition metals missed by 0.4 eV per atom on average, and a compound carries its elements' errors in proportion.", "The states at the Fermi level are averaged over about 0.1 eV.", "The formation energy is relative to ferromagnetic fcc Co (lower in r²SCAN than its usual form), α-Ga and diamond Ge.", "Our list of phases has no other structure of this formula, so none was compared.", "r²SCAN puts the magnetic metals Cr, Fe and Co too low in energy beside many of their compounds, so one that has been made can seem unstable, most of all where that element is among its competing phases. In our tests, the formation energies of CoSb, Co₂P, Zr₂Co, HfCo₂, FeGe, FeSi and Cr₃Si lay about 0.1 to 0.2 eV per atom above measured ones, but those of Pt's alloys with Cr or Fe (CrPt₃, FePt, FePt₃ and Fe₃Pt) lay about as far below.", "r²SCAN can give a metal moments that are too large, or that the real one lacks, and can choose the wrong order."], "values": {"formation_energy_eV_per_atom": -0.098, "energy_above_hull_meV_per_atom": 73, "cohesive_energy_eV_per_atom": 3.89, "band_gap_eV": 0.0, "states_at_fermi_level_per_eV_per_atom": 0.4, "unenhanced_sommerfeld_coefficient_mJ_per_K2_per_mol_of_atoms": 0.95, "density_g_per_cm3": 8.4, "volume_Å3_per_atom": 12.95, "magnetic_order": "ferromagnetic", "kind_of_order_is_decided_in_this_method": true, "net_moment_μB_per_formula_unit": 1.67, "dimensions_of_bonding": 3, "is_polar": false, "nearest_neighbours_Å": {"Co–Ga": 2.44, "Co–Ge": 2.44}, "neighbours": {"Co": "6 Ga (4 at 2.44 and 2 at 2.47 Å), 2 Ge at 2.44 Å and 4 Co at 2.83 Å [distorted cuboctahedron]", "Ga": "6 Co (4 at 2.44 and 2 at 2.47 Å), 4 Ga at 2.83 Å and 2 Ge at 2.83 Å", "Ge": "6 Co at 2.44 Å and 6 Ga at 2.83 Å"}, "lowest_mixture_of_other_formulas": [{"formula": "CoGa2", "space_group": "P4/mmm", "share_of_atoms": 0.429, "formation_energy_eV_per_atom": -0.204, "structure_is_by_analogy": true}, {"formula": "CoGa", "space_group": "Pm-3m", "share_of_atoms": 0.286, "formation_energy_eV_per_atom": -0.189, "structure_is_from": "the Materials Project"}, {"formula": "CoGe", "space_group": "Pnma", "share_of_atoms": 0.286, "formation_energy_eV_per_atom": -0.104, "structure_is_by_analogy": true}], "energy_above_that_mixture_meV_per_atom": 73}, "structure": {"cell": {"a": 7.966, "c": 4.949}, "sites": [["Co", "9d", 0.5, 0, 0.5], ["Ga", "9e", 0.5, 0, 0], ["Ge", "3a", 0, 0, 0]], "relaxed_in": "r²SCAN", "before_relaxation": {"source": "a calculated one from the Alexandria database", "space_group": "R-3m", "cell": {"a": 8.048, "c": 5}, "sites": [["Co", "9d", 0.5, 0, 0.5], ["Ga", "9e", 0.5, 0, 0], ["Ge", "3a", 0, 0, 0]]}}, "run_times": {"relaxation_and_ground_state": ["The learned potential PET-OMat, first guess at the structure, which DFT may not use (7 atoms): 11 s on 4 vCPUs (AMD EPYC).", "r²SCAN single point, 7 runs: from 8 s (7 atoms, 7×7×7 k-mesh, light settings) to 26 s (7 atoms, 10×10×10 k-mesh, spin-polarised) on 4 vCPUs (AMD EPYC), summing to 1.7 min.", "r²SCAN single point, 7 runs (spin-polarised): from 10 s (14 atoms, 200 k-points, light settings) to 27 s (14 atoms, 256 k-points, light settings) on 16 vCPUs (AMD EPYC), summing to 2.4 min.", "r²SCAN relaxation, 3 runs (spin-polarised): from 10 s (7 atoms, 8×8×8 k-mesh, 5 steps) to 46 s (14 atoms, 500 k-points, 4 steps) on 16 vCPUs (AMD EPYC), summing to 75 s.", "r²SCAN single point (7 atoms, 7×7×7 k-mesh, spin-polarised, light settings): 57 s on 4 vCPUs (AMD EPYC).", "r²SCAN single point with band energies (7 atoms, 10×10×10 k-mesh, bands at 288 k-points, spin-polarised): 18 s on 16 vCPUs (AMD EPYC).", "Together these used 75 vCPU-minutes."]}}